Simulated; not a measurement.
{"formula": "CaAl4O7", "space_group": "C2/c", "property": "relaxed structure and ground state", "method": {"name": "BLYP", "program": "dft", "in_general": "The crystal is relaxed with density functional theory in a plane-wave PAW code, using BLYP, a GGA functional, with spin. DFT starts from a learned potential's guess (PET-MAD or PET-OMat) where that lies near the starting structure, and from the starting structure too where the guess goes far. A few collinear magnetic orders are tried wherever a moment survives, and the relaxation keeps the starting symmetry unless such an order lowers it. All this is at 0 K, for perfectly ordered crystals, without zero-point energy, spin–orbit coupling, a Hubbard U or long-range dispersion forces."}, "structure": {"cell": {"a": 13.014, "b": 8.998, "c": 5.534, "beta": 105.6}, "sites": [["Ca", "4e", 0, 0.2001, 0.25], ["Al", "8f", 0.1215, 0.4387, 0.7501], ["Al", "8f", 0.1628, 0.0847, 0.8079], ["O", "4e", 0, 0.4715, 0.25], ["O", "8f", 0.1163, 0.0555, 0.0774], ["O", "8f", 0.1184, 0.2533, 0.6548], ["O", "8f", 0.1935, 0.4463, 0.0819]], "relaxed_in": "BLYP", "starting_structure": "a measured one from the Crystallography Open Database", "before_relaxation": {"space_group": "C2/c", "cell": {"a": 12.886, "b": 8.883, "c": 5.442, "beta": 106.9}, "sites": [["Ca", "4e", 0, 0.1894, 0.25], ["Al", "8f", 0.1212, 0.4414, 0.7419], ["Al", "8f", 0.163, 0.0854, 0.8076], ["O", "4e", 0, 0.4714, 0.25], ["O", "8f", 0.1155, 0.0514, 0.0653], ["O", "8f", 0.1183, 0.2535, 0.6483], ["O", "8f", 0.1952, 0.443, 0.0829]]}}, "values": {"volume_Å3_per_atom": 13.0, "density_g_per_cm3": 2.77, "formation_energy_eV_per_atom": -3.306, "band_gap_eV": 4.02, "least_direct_gap_eV": 4.02, "magnetic_order": "none"}, "measured": ["Measured at 295 K: a = 12.886 Å, b = 8.883 Å, c = 5.442 Å and β = 106.90° (Personal communication to COD, 2012; COD 3500014). The relaxed volume is 4.7% larger. In the measured cell, the relaxed fractional coordinates put every atom within 0.10 Å of its measured place."], "notes_on_the_results": {"notes": ["Relaxed CaAl₄O₇: space group C2/c, 24 atoms in the primitive cell, 13.00 Å³ per atom, 2.77 g/cm³", "Neighbours: Ca has 5 O (2 at 2.38, 2 at 2.40 and 1 at 2.44 Å) [distorted CaO₅ trigonal bipyramid; 2 more O at 3.06 Å]. Al1 and Al2 have 4 O at 1.75 to 1.83 Å [AlO₄ tetrahedron, angles 102 to 119°]. O1, O2 and O3 have 2 Al at 1.75 to 1.78 Å (125 to 134° apart) and 1 Ca at 2.38 to 2.44 Å. O4 has 3 Al (1 at 1.81, 1 at 1.82 and 1 at 1.83 Å). The shortest Al–Al distance is 2.98 Å and Ca–Al 3.29 Å.", "Formation energy: −3.306 eV per atom, from fcc Ca (space group Fm-3m), fcc Al (space group Fm-3m) and O₂ molecules.", "Magnetism: no moments survive from a start with parallel spins.", "Band gap (BLYP): 4.02 eV, direct, at Γ."]}, "run_times": {"this_calculation": ["BLYP single point (24 atoms, 36 k-points, spin-polarised): 14 s on 4 vCPUs (AMD EPYC).", "BLYP single point (24 atoms, 135 k-points): 6 s on 16 vCPUs (AMD EPYC).", "BLYP relaxation (24 atoms, 36 k-points, 7 steps): 6 s on 16 vCPUs (AMD EPYC).", "BLYP single point with band energies (24 atoms, 32 k-points, bands at 78 k-points): 10 s on 16 vCPUs (AMD EPYC).", "BLYP single point with band energies (24 atoms, 32 k-points, bands at 5 k-points): 7 s on 4 vCPUs (AMD EPYC).", "Together these used 7.3 vCPU-minutes."]}}